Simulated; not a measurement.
{"formula": "HfNiSn", "space_group": "F-43m", "property": "the elastic constants, and the bulk, shear and Young's moduli", "method": {"name": "small strains, starting from the crystal as relaxed in RPBE", "program": "our DFT code", "run_in": "RPBE", "as_run": ["Our DFT code strained the relaxed crystal, in RPBE."], "in_general": "The cell is strained slightly along each independent direction, its atoms are relaxed, and the elastic constants are read from the stresses, in the ground state's own method and magnetic order. The moduli are Hill's means for a dense polycrystal at 0 K. They say how a perfect crystal gives at first, and nothing of when it yields or breaks. Our DFT code, VASP or ABINIT gives the forces and stresses, and our own scripts fit the constants to them. Outside our DFT code they also relax the atoms, and they correct VASP's stress for its cutoff."}, "notes": ["Our DFT code strained the relaxed crystal, in RPBE."], "structure": {"cell": {"a": 6.171}, "sites": [["Hf", "4a", 0, 0, 0], ["Ni", "4c", 0.25, 0.25, 0.25], ["Sn", "4b", 0.5, 0.5, 0.5]], "relaxed_in": "RPBE", "starting_structure": "a calculated one from the Materials Project"}, "values": {"bulk_modulus_in_GPa": 119, "shear_modulus_in_GPa": 74, "Young's_modulus_in_GPa": 183}, "notes_on_the_results": {"notes": ["Elastic constants in GPa (atoms relaxed under strains of about 1%): C₁₁ = 224, C₁₂ = 65.8, C₄₄ = 70.2.", "A polycrystal, by Hill's mean: bulk modulus 119 GPa, shear modulus 73.6 GPa, Young's modulus 183 GPa, Poisson's ratio 0.24."]}, "run_times": {"this_calculation": ["Our DFT code, RPBE relaxation in a fixed cell for the elastic constants, 2 runs (3 atoms, 17×17×17 k-mesh, 5 steps): 26 to 34 s each on 16 vCPUs (AMD EPYC)."]}}